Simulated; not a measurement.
{"formula": "NbIrGe", "space_group": "F-43m", "property": "band gap", "method": {"name": "HSE06, without phonons or spin–orbit coupling, but for the values that name the coupling", "program": "dft", "known_error": "In our tests on nine compounds of Pd, Pt or Ir without moments, none an oxide, fluoride or chloride, HSE06 missed the measured gap by 0.3 eV on average, either way."}, "notes": ["In our tests on eight semiconductors of Ru or Ir, HSE06's gaps were 0.3 eV wider than measured on average, and r²SCAN's were the nearer in six.", "The change that spin–orbit coupling makes to the gap is from HSE06 made self-consistent with it."], "structure": {"cell": {"a": 5.987}, "sites": [["Nb", "4a", 0, 0, 0], ["Ir", "4c", 0.25, 0.25, 0.25], ["Ge", "4b", 0.5, 0.5, 0.5]], "relaxed_in": "r²SCAN", "starting_structure": "a calculated one from the Alexandria database"}, "values": {"band_gap_eV": 1.3, "gap_type": "indirect", "valence_top_at": "L", "conduction_bottom_at": "X", "least_direct_gap_eV": 1.96, "least_direct_gap_at": "X", "band_gap_with_spin_orbit_eV": 1.27, "least_direct_gap_with_spin_orbit_eV": 1.86}, "ground_state": {"method": "r²SCAN", "program": "dft", "energy_above_hull_meV_per_atom": 0, "band_gap_eV": 0.85, "band_gap_with_spin_orbit_eV": 0.82, "magnetic_order": "none"}, "run_times": {"this_property": ["HSE06 single point with band energies (3 atoms, 7×7×7 k-mesh, bands at 4 k-points): 23 s on 16 vCPUs (AMD EPYC).", "HSE06 single point (3 atoms, 4×4×4 k-mesh): 7 s on 16 vCPUs (AMD EPYC).", "HSE06+SOC single point (3 atoms, 4×4×4 k-mesh): 18 s on 16 vCPUs (AMD EPYC).", "Together these used 13 vCPU-minutes."]}}